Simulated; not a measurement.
{"formula": "Cs3KCo2Cl8", "space_group": "P-3m1", "property": "relaxed structure and formation energy", "method": {"name": "r²SCAN+U+rVV10 (U = 2.3 eV on Co)", "program": "dft", "known_error": "On oxides and halides with a U in our tests, it missed measured formation enthalpies by 0.03 eV per atom and volumes by 2% on average. Its competing phases and elements may have used any of our builds. Put on one zero, their energies agreed within 0.13 meV per atom in nine of ten, but about one magnetic run in fifty ended in another state."}, "notes": ["A learned potential took the relaxation's first steps, and DFT finished it. No distortion of lower symmetry was looked for, except any that an order of spins or orbitals brings, so the crystal may be unstable against one.", "The hull is built from a list of measured and predicted phases of these elements, in the same method. Most of those were relaxed by a learned potential and then loosely by DFT, which in a few left the potential's cell as it was.", "The energies of the metals with a U, and of O₂, F₂ and Cl₂, each have a shift that is fitted to measured formation enthalpies.", "A label such as Cs1 counts that element's sites, in the structure's order.", "The formation energy is relative to bcc Cs, bcc K, Co's fitted energy and Cl₂'s fitted energy.", "Our list of phases has no other structure of this formula, so none was compared.", "Its gap is called direct or indirect in the zone of the magnetic cell, which is twice as large as the crystal's primitive cell and folds its bands.", "In our tests on five chlorides and bromides, the gap in r²SCAN with a U was up to 1.5 eV too narrow.", "r²SCAN+U+rVV10 can choose the wrong magnetic order, or give one to a crystal that really has none."], "caution": "Some of these results are doubtful; see the notes after them.", "structure": {"cell": {"a": 7.402, "c": 9.634}, "sites": [["Cs", "1a", 0, 0, 0], ["Cs", "2d", "1/3", "2/3", 0.3718], ["K", "1b", 0, 0, 0.5], ["Co", "2d", "1/3", "2/3", 0.7995], ["Cl", "2d", "1/3", "2/3", 0.0305], ["Cl", "6i", 0.1718, 0.8282, 0.701]], "relaxed_in": "r²SCAN+U+rVV10 (U = 2.3 eV on Co)", "before_relaxation": {"source": "a calculated one from the Alexandria database", "space_group": "P-3m1", "cell": {"a": 7.678, "c": 9.822}, "sites": [["Cs", "1a", 0, 0, 0], ["Cs", "2d", "1/3", "2/3", 0.3529], ["K", "1b", 0, 0, 0.5], ["Co", "2d", "1/3", "2/3", 0.7862], ["Cl", "2d", "1/3", "2/3", 0.0114], ["Cl", "6i", 0.1759, 0.8241, 0.6963]]}}, "values": {"formation_energy_eV_per_atom": -1.768, "energy_above_hull_meV_per_atom": 38, "band_gap_eV": 3.59, "gap_is_direct": false, "least_direct_gap_eV": 3.61, "density_g_per_cm3": 3.05, "volume_Å3_per_atom": 32.65, "magnetic_order": "antiferromagnetic", "kind_of_order_is_decided_in_this_method": false, "net_moment_μB_per_formula_unit": 0.0, "dimensions_of_bonding": 3, "is_polar": false, "nearest_neighbours_Å": {"Co–Cl": 2.23, "K–Cl": 2.93, "Cs–Cl": 3.29}, "neighbours": {"Cs1": "12 Cl (6 at 3.63 and 6 at 4.28 Å) [distorted CsCl₁₂ icosahedron]", "Cs2": "10 Cl (1 at 3.29, 6 at 3.77 and 3 at 3.79 Å)", "K": "6 Cl at 2.93 Å [KCl₆ octahedron, angles 81 to 99°]", "Co": "4 Cl (1 at 2.23 and 3 at 2.28 Å) [CoCl₄ tetrahedron, angles 104 to 115°]", "Cl1": "1 Co at 2.23 Å and 4 Cs (1 at 3.29 and 3 at 4.28 Å)", "Cl2": "1 Co at 2.28 Å, 1 K at 2.93 Å and 4 Cs (1 at 3.63, 2 at 3.77 and 1 at 3.79 Å)"}, "lowest_mixture_of_other_formulas": [{"formula": "Cs2CoCl4", "space_group": "Pnma", "share_of_atoms": 0.5, "formation_energy_eV_per_atom": -1.82, "structure_is_from": "the Materials Project"}, {"formula": "CsCoCl3", "space_group": "P6_3/mmc", "share_of_atoms": 0.357, "formation_energy_eV_per_atom": -1.615, "structure_is_from": "the Materials Project"}, {"formula": "KCl", "space_group": "Fm-3m", "share_of_atoms": 0.143, "formation_energy_eV_per_atom": -2.232, "structure_is_from": "the Materials Project"}], "energy_above_that_mixture_meV_per_atom": 38}, "notes_on_the_results": {"notes": ["The lowest orders that were compared lie within 1 meV per magnetic atom of each other, so in this method the crystal would order only below about 10 K, if at all, unless other pairs of spins couple more strongly.", "The magnetic order is undecided, since the lowest states are too close to rank with confidence.", "The gap depends on the order: in r²SCAN+U+rVV10 and on the same k-points, another state, with a net moment of 6.0 μB per formula unit, has a gap that is 0.10 eV narrower.", "Occupations of the d shells' natural orbitals, out of 1 for each spin, with U = 2.3 eV on Co: Co, majority 1.00 × 4, 0.99 and minority 0.99 × 2, 0.11 × 3.", "The electrons with a U may settle in several states, and this is the lowest that a search found in this cell."]}, "run_times": {"relaxation_and_ground_state": ["The learned potential PET-OMat, first guess at the structure, which DFT may not use (14 atoms): 9 s on 4 vCPUs (Intel Xeon).", "r²SCAN+U+rVV10 single point, 10 runs: from 14 s (14 atoms, 18 k-points, light settings) to 37 s (28 atoms, 9 k-points, spin-polarised, light settings) on 4 vCPUs (Intel Xeon), summing to 4.5 min.", "r²SCAN+U+rVV10 single point, 9 runs (spin-polarised): from 13 s (28 atoms, 16 k-points, light settings) to 71 s (28 atoms, 72 k-points) on 16 vCPUs (Intel Xeon), summing to 3.6 min.", "r²SCAN+U+rVV10 search for the lowest filling of the orbitals, 2 runs (spin-polarised, light settings): 78 s (28 atoms, 4 k-points) and 2.4 min (14 atoms, 9 k-points) on 4 vCPUs (Intel Xeon).", "r²SCAN+U+rVV10 relaxation (14 atoms, 18 k-points, spin-polarised, 6 steps): 21 s on 16 vCPUs (Intel Xeon).", "r²SCAN+U+rVV10 single point with band energies, 2 runs (28 atoms, 72 k-points, spin-polarised): 86 s (bands at 35 k-points) and 2.9 min (bands at 59 k-points) on 16 vCPUs (Intel Xeon).", "Together these used 2.8 vCPU-hours."]}}